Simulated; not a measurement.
{"formula": "MgBe2S3", "space_group": "Cc", "property": "point defect", "of": {"defect": "Cl on S's site", "site": ["S", "4a", 0.3538, 0.3978, 0.0944]}, "method": {"name": "r²SCAN supercell at one k-point, searched from several starting structures in PBEsol, corrected for its size, and set against HSE06's band edges", "program": "VASP 6.6.1, with our DFT code for the band edges and the permittivity, and pydefect 0.10.1 for the correction", "known_error": "Twenty donors' levels were 0.15 eV from measured ones on average, but the seven deeper than 0.1 eV were 0.4 off and the worst 1.4; formation energies were 0.5 eV off for Schottky and Frenkel pairs, nearly all in halides, and a like calculation of neutral oxygen vacancies was 0.8 eV off."}, "notes": ["The remaining notes are on the crystal's structure and ground state.", "The gap in r²SCAN is typically 20 to 30% too narrow, by our tests."], "caution": "Some of these results are doubtful; see the notes after them.", "structure": {"cell": {"a": 6.264, "b": 10.977, "c": 6.203, "beta": 108.31}, "sites": [["Mg", "4a", 0, 0.0883, 0], ["Be", "4a", 0.0028, 0.4168, 0.994], ["Be", "4a", 0.4956, 0.243, 0.9931], ["S", "4a", 0.3538, 0.3978, 0.0944], ["S", "4a", 0.3583, 0.2302, 0.627], ["S", "4a", 0.4072, 0.0803, 0.1303]], "relaxed_in": "r²SCAN", "starting_structure": "a calculated one from the Alexandria database"}, "values": {"host_band_gap_eV": 4.12, "stable_charges": [1, 0], "further_charges_may_be_stable": true, "transition_levels": [{"charges": "+1/0", "above_valence_band_eV": null, "below_conduction_band_eV": null}], "formation_energy_with_fermi_level_at_valence_band_top_eV": {"+1": -1.63, "0": null, "-1": 6.24}, "formation_energy_with_fermi_level_in_mid_gap_eV": 0.43, "growth_for_these_energies": {"favours_the_defect": "most", "chemical_potentials_from_elements_at_0_K_eV": {"Cl": -2.79, "S": -2.44}, "in_equilibrium_with": ["the phases into which the crystal would decompose, in its place", "elemental Be", "solid BeS from the Materials Project", "solid MgS from the Materials Project", "solid MgCl₂ from the Materials Project"]}, "unpaired_electrons": {"+1": 0, "0": 1}}, "ground_state": {"method": "r²SCAN", "program": "our DFT code", "energy_above_hull_meV_per_atom": 66, "magnetic_order": "none"}, "notes_on_the_results": {"notes": ["Charges from +1 to −1 were calculated, in a supercell of 48 atoms whose images lie 9.5 Å apart. There, at one mean-value k-point, away from Γ, VASP relaxed 14 defect structures with PBEsol, and then, with r²SCAN, the best at each charge that the defect held. A relaxation stops, often at its first step in the second functional, once it is predicted to gain under 4 meV more in the first or 8 meV in the second, and that gain is counted. One that runs out of steps may have up to 50 meV left. The size correction (after Kumagai and Oba) uses a static permittivity of 7.2 to 7.5 by axis. Of three sites it is on the one that is lowest at a charge of +1, by 0.05 and 0.10 eV in PBEsol. Its other charges were started only there, and on another site its levels may differ.", "Aligned by the mean electrostatic potential, HSE06's valence-band top lies 0.44 eV below r²SCAN's, and its conduction-band bottom 0.06 eV above r²SCAN's, whose gap is 3.61 eV with the supercell's settings. Unless it is said below, a deep level stays put while those edges move, so its depth changes by that edge's shift.", "It isn't known whether the defect can turn negative.", "At a charge of +1, it has 2 Be at 2.29 to 2.36 Å and 2 Mg at 2.48 to 2.54 Å, where S had 2 Be at 2.10 Å and 2 Mg at 2.40 to 2.43 Å. At a charge of 0 the defect has the localised electron. 37% of its orbital is on one Be, with 18% in all on two S nearby. The Be's 3 bonds to S, of 2.09 Å, change by between −0.01 and +0.01 Å, and its bond to Cl, of 2.29 Å, lengthens by 0.85 Å. The Be moves 0.75 Å relative to those neighbours.", "At a charge of −1 it or the atoms near it can rearrange, but the best such structure that was found misses being stable by 0.24 eV where it comes nearest: it has 1 Be at 2.19 Å and 2 Mg at 2.41 to 2.45 Å, where S had 2 Be at 2.10 Å and 2 Mg at 2.40 to 2.43 Å (of which 1 Be is now 3.31 Å away), and one Be atom has moved 1.0 Å away from the defect's site.", "These energies put the crystal 66 meV per atom above its competing phases of other formulas, so it is taken as level with them, which narrows the chemical potentials' range or fixes them.", "The following capture's numbers are only for information, and aren't settled, since the energy of one of its two charges isn't. At a charge of 0 the defect can capture a hole from the valence-band top, which frees 3.51 eV. The atoms then move, by 3.0 amu^½ Å in mass-weighted distance, and give 1.08 eV to phonons, so the emission peaks at 2.43 eV. Of that relaxation, 0.13 eV is the correction for the cell's size, mostly for the ions' polarisation beyond it. The motion and its forces are only those within the cell. By the forces that set off that motion, the phonons' mean energy is 46 meV, and so the Huang–Rhys factor is 23. That makes the band 0.53 eV wide at half its height in the cold, and 0.62 eV at 300 K. The two states' parabolas cross 1.4 eV up, which is the classical barrier to capture without light. Any error in HSE06's gap passes into these energies.", "At a charge of 0 the electron is loosely trapped. In our tests such ones came out up to 1.1 eV deeper than in HSE06, so that charge's energy and levels aren't settled.", "These numbers aren't settled, and are only for information. With the Fermi level at the valence-band top, the formation energy came out at 1.88 eV at a charge of 0. A localised carrier's energy is from an orbital of the distorted cell without it, and moves with its band edge from r²SCAN to HSE06. Counted from the valence-band top, the runs put the level (+1/0) at 3.51 eV.", "Cl₂ is taken as no richer than at 1000 K and 1 bar, and all else is at 0 K. With the Fermi level less than 1.63 eV above the valence-band top its energy is below zero, so it would form until it had pushed the Fermi level back. No growth is in equilibrium with so unstable a crystal. Its own atoms' chemical potentials are on average 0.07 eV higher than those that are used, and one element's may be many times that, which would shift the formation energies, but not the levels.", "Only the nearest neighbours are listed, so longer bonds may be left out. HSE06 often makes so wide a gap too narrow, by a few tenths of an eV or, in the widest, by over 2 eV, so levels may lie further from one edge or both than is given, and one just inside the true gap may be missed. The edges' error also passes into the formation energies of charged states, and of those with a shallow or localised carrier."]}, "run_times": {"this_property": ["Our DFT code, r²SCAN single point (12 atoms, 60 k-points): 6 s on 4 vCPUs (AMD EPYC).", "Our DFT code, HSE06 single point with band energies (12 atoms, 3×3×3 k-mesh, bands at 2 k-points): 29 s on 16 vCPUs (AMD EPYC).", "Our DFT code, r²SCAN single point with band energies (12 atoms, 108 k-points, bands at 4 k-points): 7 s on 16 vCPUs (Intel Xeon).", "Our DFT code, r²SCAN DFPT Γ-point phonons, permittivity and Born charges with their ground state (12 atoms, 60 k-points, further k-points of its own for the field's response): 31 s on 16 vCPUs (Intel Xeon).", "pydefect, finite-size charge corrections, 16 runs: 2 s each on 4 vCPUs (Intel Xeon), summing to 32 s.", "Its runs, timed or not, include those on the perfect crystal, and any on an element, but not those behind its hull of competing phases."]}}